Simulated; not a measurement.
{"formula": "Co11Ni4", "space_group": "P4_2/mnm", "property": "magnetocrystalline anisotropy and orbital moments", "method": {"name": "r²SCAN with spin–orbit coupling, in the projected form, by second variation, summed by tetrahedra, without the spins' canting", "program": "dft", "known_error": "On 20 ferromagnetic metals in our tests, given their measured structures and orders, it had the measured easy direction for 16 and the anisotropy constant within a factor of two for 10, but another order can reverse its sign. r²SCAN has no unique form for spins that can tilt. On 60 random magnets with small cells, in the DFT code but with smearing, older PAW data and coarser k-meshes, the spin–orbit part in its multicollinear form, which we trust less, differed from the projected form's by a median of 21%, and had the other sign for 6."}, "notes": ["The anisotropy is for 0 K, and includes the dipolar energy. We haven't tested the orbital moments against measurements.", "An element's sites are numbered as they come in the structure.", "The remaining notes are on the crystal's structure and ground state.", "r²SCAN puts the magnetic metals Cr, Fe and Co too low in energy beside many of their compounds, so one that has been made can seem unstable, most of all where that element is among its competing phases.", "r²SCAN can give a metal moments that are too large, or that the real one lacks, and can choose the wrong order."], "structure": {"cell": {"a": 8.505, "c": 4.488}, "sites": [["Co", "2a", 0, 0, 0], ["Co", "4f", 0.4011, 0.4011, 0], ["Co", "8i", 0.1332, 0.4619, 0], ["Co", "8j", 0.183, 0.183, 0.25], ["Ni", "8i", 0.0663, 0.737, 0]], "relaxed_in": "r²SCAN", "starting_structure": "a calculated one from the Open Quantum Materials Database"}, "values": {"anisotropy_constant_MJ_per_m3": -1.02, "anisotropy_energy_meV_per_magnetic_atom": -0.069, "easy_plane_at_right_angles_to": "c", "direction_is_clear_of_the_k_point_error": true, "field_that_turns_it_out_of_the_plane_T": 1.5, "spin_magnetisation_T": 1.66, "orbital_moments_μB": {"spins along c": {"Co1": 0.078, "Co2": 0.079, "Co3": 0.078, "Co4": 0.078, "Ni": 0.037}, "spins along a": {"Co1": 0.081, "Co2": 0.083, "Co3": 0.084, "Co4": 0.074, "Ni": 0.038}}}, "ground_state": {"method": "r²SCAN", "program": "dft", "energy_above_hull_meV_per_atom": 84, "magnetic_order": "ferromagnetic"}, "notes_on_the_results": {"notes": ["Spin–orbit coupling is added to the collinear state by second variation. In r²SCAN the spin moments within atomic spheres are Co1 1.96, Co2 2.06, Co3 1.99, Co4 1.99, Ni 0.74 μB. The magnetic atoms are taken to be those of Co1, Co2, Co3, Co4 and Ni.", "The spins lie in the plane at right angles to c. Along c they cost 0.069 meV per magnetic atom more, so K = −1.02 MJ/m³, to within about 0.13 from the k-points and how they are summed.", "In meV per magnetic atom, the energy along a less that along c is made of −0.052 from spin–orbit coupling in second variation with smearing, −0.018 from removing the smearing and +0.001 from the dipolar fields between the atoms (without a sample's shape). Half the change in each element's spin–orbit energy is Co −0.043, Ni −0.008. That splits what two elements cause together equally between them, and would add up to the first part if second order were exact.", "Orbital moments are means over a site's atoms, projected on orthogonalised (Löwdin) atomic orbitals, in second variation, and positive where parallel to the atom's spin.", "As a magnet it has no easy axis, and so no magnetic hardness.", "The dipolar part is summed over the spin density of the run without spin–orbit coupling. It leaves out each atom's field on itself, taking an atom to be all the points that lie nearest to it.", "In its projected form, r²SCAN sees the spin density only along the direction that is being tested, so a tilt of the spins away from that direction has no exchange field. Symmetry lets the spins cant when they lie along some of these directions. The projected form leaves out the energy of that canting, which can exceed the whole anisotropy, and reverse its sign.", "The finest k-mesh has 2,916 points. The directions' energies are summed on it by tetrahedra, which have no smearing but converge more slowly with the k-mesh. The density, the spin and orbital moments and the elements' shares have a Gaussian smearing of 0.1 eV. The PAW data and the cutoff, of 561 eV, are the defaults of the DFT code."]}, "run_times": {"this_property": ["r²SCAN single point (30 atoms, 108 k-points, spin-polarised): 68 s on 8 vCPUs (Intel Xeon).", "NumPy and SciPy, dipolar sum over the spin density: 18 s on 8 vCPUs (Intel Xeon).", "r²SCAN single point with force-theorem magnetic anisotropy, continued from the converged state, 2 runs (30 atoms, 108 k-points, spin-polarised): 10 min (864-point k-mesh for the non-self-consistent bands) and 19 min (2,916-point k-mesh for the non-self-consistent bands) on 8 vCPUs (Intel Xeon).", "Together these used 4.0 vCPU-hours."]}}